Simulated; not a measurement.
{"formula": "ZnInGaO4", "space_group": "Cmcm", "property": "lattice thermal conductivity", "of": {"temperature_K": 300}, "method": {"name": "the phonons' Boltzmann equation with three-phonon, four-phonon and isotope scattering, and wave-like tunnelling between branches, on forces from r²SCAN", "program": "The DFT code, phono3py 4.13 and FourPhonon 1.3, with our own scripts for the force constants", "known_error": "In our test of r²SCAN near 300 K on 44 crystals that are bonded in three dimensions, it lay typically 13% above single crystals' measured values and 50% above polycrystals', and one in ten was off by a factor of 2."}, "notes": ["The crystal is taken as perfectly ordered, and any mixing of its elements on one kind of site, as in a solid solution, would usually lower the conductivity, and greatly if their masses differ widely.", "The conductivity is a mean over directions, for the perfect lattice as it is at 0 K, whether or not that survives to this temperature.", "The force constants were fitted to the forces in 100 randomly displaced supercells, with Born charges found by perturbation theory with r²SCAN.", "The strongest bonds set the cubic forces' share, which says little of a loosely held atom.", "The carriers' medians are weighted by the heat that each mode carries, and that of the free path needn't be the product of the other two. These medians follow whichever modes still carry the heat, so more scattering can raise them.", "Branches are counted from the lowest at each wavevector.", "The phonons' mesh has 630 wavevectors, and a listed mode's share of the heat is that of all its equivalent wavevectors together. The modes nearest Γ also stand for the longer waves that the mesh misses, so their shares, and those of the lowest frequencies, depend on the mesh.", "Tunnelling between branches is in the conductivity, and is left out of the shares of the heat and of the medians. Tunnelling isn't calculated again for any figure in grains, with one isotope or without four-phonon scattering.", "The grains' walls are taken to scatter every phonon.", "Wavevectors q are in the reciprocal axes of the conventional cell.", "The remaining notes are on the crystal's structure and ground state.", "The gap of an oxide of Zn, Cd, In or tetravalent Sn in r²SCAN is often half the real one."], "caution": "The crystal's structure or ground state is in some doubt; see the notes after the results.", "structure": {"cell": {"a": 5.797, "b": 8.96, "c": 6.419}, "sites": [["Zn", "4c", 0, 0.3383, 0.25], ["In", "4a", 0, 0, 0], ["Ga", "4c", 0, 0.6536, 0.25], ["O", "8f", 0, 0.2367, 0.5119], ["O", "8g", 0.2389, 0.5086, 0.25]], "relaxed_in": "r²SCAN", "starting_structure": "a calculated one from the Alexandria database"}, "values": {"conductivity_W_per_m_K": 19, "conductivity_by_axis_W_per_m_K": {"a": 16, "b": 16, "c": 24}, "isotopically_pure_conductivity_W_per_m_K": 19, "conductivity_in_100_nm_grains_W_per_m_K": 10, "lattice_thermal_diffusivity_mm2_per_s": 6.9, "isochoric_heat_capacity_MJ_per_m3_K": 2.7, "heat_carriers": {"median_free_path_nm": 81, "median_speed_km_per_s": 3.2, "median_lifetime_ps": 23, "percent_of_heat_capacity_that_carries_half_the_heat": 1.2}, "frequency_below_which_heat_is_carried_cm-1": {"50%": 74, "90%": 189}, "percent_of_heat_by_frequency_cm-1": {"0 to 50": 26, "50 to 75": 27, "75 to 100": 17, "100 to 125": 7, "125 to 150": 6, "150 to 175": 4, "175 to 200": 5, "200 to 225": 3, "225 to 250": 2, "over 250": 4}, "percent_of_heat_by_branch": {"1": 19, "2": 28, "3": 20, "4": 6, "5": 2, "6": 2, "7 to 42": 24}, "modes_that_carry_the_most_heat": [{"branch": 2, "at": "q = (0, 1/5, 0)", "equivalent_wavevectors": 2, "frequency_cm-1": 26, "speed_km_per_s": 3.4, "lifetime_ps": 320, "percent_of_heat": 3.1}, {"branch": 2, "at": "q = (0, 0, 1/7)", "equivalent_wavevectors": 2, "frequency_cm-1": 26, "speed_km_per_s": 3.5, "lifetime_ps": 280, "percent_of_heat": 2.9}, {"branch": 3, "at": "q = (1/9, 1/5, 0)", "equivalent_wavevectors": 4, "frequency_cm-1": 61, "speed_km_per_s": 6.1, "lifetime_ps": 42, "percent_of_heat": 2.1}, {"branch": 3, "at": "q = (1/9, 1/5, 1/7)", "equivalent_wavevectors": 8, "frequency_cm-1": 78, "speed_km_per_s": 6.1, "lifetime_ps": 23, "percent_of_heat": 2.1}, {"branch": 3, "at": "q = (0, 1/5, 1/7)", "equivalent_wavevectors": 4, "frequency_cm-1": 75, "speed_km_per_s": 6.8, "lifetime_ps": 30, "percent_of_heat": 2.0}, {"branch": 3, "at": "q = (1/9, 0, 0)", "equivalent_wavevectors": 2, "frequency_cm-1": 40, "speed_km_per_s": 6.2, "lifetime_ps": 74, "percent_of_heat": 1.9}, {"branch": 2, "at": "q = (1/9, 1/5, 1/7)", "equivalent_wavevectors": 8, "frequency_cm-1": 43, "speed_km_per_s": 3.9, "lifetime_ps": 51, "percent_of_heat": 1.9}, {"branch": 3, "at": "q = (0, 0, 1/7)", "equivalent_wavevectors": 2, "frequency_cm-1": 54, "speed_km_per_s": 7.0, "lifetime_ps": 45, "percent_of_heat": 1.9}], "heat_capacity_weighted_anharmonic_linewidth_percent_of_frequency": 1.6, "cubic_forces_at_classical_thermal_displacements_percent_of_harmonic": 17, "four_phonon_percent_of_heat_carrying_phonons_scattering": 8, "tunnelling_percent_of_conductivity": 2}, "ground_state": {"method": "r²SCAN", "program": "dft", "energy_above_hull_meV_per_atom": 62, "magnetic_order": "none"}, "notes_on_the_results": {"notes": ["The conductivity would be 10% higher without four-phonon scattering, and unchanged in the relaxation-time approximation.", "Our own correction for the longest sound waves, which phono3py's mesh samples poorly, gives 12% of the conductivity.", "A separate calculation of its harmonic spectrum, by frozen waves, found no imaginary mode at its own wavevectors.", "The remaining notes are on the crystal's structure and ground state.", "Another structure of this formula, one from the Materials Project in space group R3m, lies 40 meV per atom below the crystal."]}, "run_times": {"this_property": ["Drawing of randomly displaced supercells: 2 s on 4 vCPUs (Intel Xeon).", "r²SCAN single point, 90 runs: from 6 s (56 atoms, 2×2×2 k-mesh) to 31 s (70 atoms, 18 k-points) on 16 vCPUs (AMD EPYC), summing to 18 min.", "r²SCAN single point, 14 runs (42 atoms): from 14 s (2×2×2 k-mesh) to 26 s (12 k-points) on 4 vCPUs (AMD EPYC), summing to 4.3 min.", "r²SCAN DFPT permittivity and Born charges with their ground state (14 atoms, 96 k-points, further k-points of its own for the field's response): 48 s on 16 vCPUs (AMD EPYC).", "phono3py and FourPhonon, phonon Boltzmann transport with three-phonon scattering and randomly sampled four-phonon processes, after a fit of force constants to given forces (14 atoms, 630 three-phonon q-points): 4.6 min on 16 vCPUs (Intel Xeon).", "Together these used 6.5 vCPU-hours."]}}